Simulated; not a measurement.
{"material": "amorphous SiO₂/largely crystalline HfO₂ with an oxide layer of 50% Tb and 50% Tm", "family": "dipole layers between amorphous silica and largely crystalline hafnia", "design": {"dopant": "Tb", "codopant": "Tm", "share": 50}, "added_cations_1e14_per_cm2": {"Tb": 3.63, "Tm": 3.63}, "method": "Learned potentials made this structure. NEP89 quenched the two films, and PET-MAD relaxed them, and then, with every mass set to 25 u, melted the middle of the stack at 5000 K, held it at 3200 K for 4.5 ps, cooled it to 1400 K in 9 ps and then to 100 K, and relaxed it. r²SCAN in our DFT code at 500 eV (PAW, Γ point, dipole correction) then relaxed it for up to 12 steps, towards 0.12 eV/Å. Atoms tagged 0 stayed where the potentials put them, and those tagged 2 moved as one body. The undoped stacks' and crystalline oxides' values were calculated beforehand in our DFT code, with the same PAW files. A threshold shift is the vacuum step of a blank, which is the same stack with a layer of HfO₂, less this stack's. The learned potential is poor for open 4f shells, so it melted Y in place of Tb, and only the DFT relaxation tells the two apart. There Tb is trivalent, with its 4f electrons held in the core, so their levels are left out of the gap. The learned potential is poor for open 4f shells, so it melted Lu in place of Tm, and only the DFT relaxation tells the two apart. There Tm is trivalent, with its 4f electrons held in the core, so their levels are left out of the gap.", "check_against_measurements": {"summary": "This method missed its check against measured shifts twice. At first, against the stack with no layer, only three of La, Al, Y, Mg and Sc had the right sign, where four were asked. The blank was brought in after that, and Ti, Ta, Sr and three lanthanides were tried, the last with Y standing in for them in the melt. Differences between layers were then 0.32 V off (root mean square), where 0.25 was allowed and predicting no change gives 0.44. Against the blank, ten of the 11 shifts were too negative, and two of the three measured as positive weren't reproduced. The most negative shift was about twice the largest reported for it, and for the four new elements with negative measured shifts, differences were no better than predicting none. So the check supports a large change's direction, and not its size. Most measured doses are unknown, and two values are inferred from abstracts. The other elements, and the gap, thickness and energy, are unchecked.", "properties": {"threshold shift": {"bar": "missed, with differences between layers 0.32 V off, where 0.25 was allowed and predicting no change gives 0.44, and two of three measured positive shifts not reproduced", "least_change_taken_as_resolved": "0.75 V"}}}, "limits": "There is no silicon channel, gate metal or fixed charge, and the layer was put at the interface by hand. The potentials have no explicit long-range electrostatics. PET-MAD's energies favour large dipoles more than r²SCAN's do, so it probably exaggerates differences between layers. The slab's free faces can set its gap. The melt's height is fixed by an assumed volume for each oxide, which the added thickness mostly repeats.", "caution": "Some of these results are doubtful; see the notes after them.", "zero_of_the_shifts": "The blank only adds HfO₂ to HfO₂, which should shift nothing, yet its vacuum step lies 0.26 ± 0.05 V from that of the stack with no layer, for an unknown cause. So the zero of these shifts is unsure by about that much, and those from the blank were mostly more negative than the measured ones.", "cells": 128, "threshold_shift_V": {"mean": -0.295, "standard_error": 0.077}, "added_thickness_angstrom": {"mean": 2.561, "standard_error": 0.022}, "slab_gap_r2SCAN_plus_HSE06_opening_eV": {"mean": 4.96, "standard_error": 0.042}, "energy_per_cation_from_crystalline_oxide_eV": {"mean": 0.006, "standard_error": 0.028}, "single_cells_shifts_V": [1.28, -0.48, -0.59, -1.64, 0.31, 1.58, -0.24, 0.42, 0.36, -0.85, 0.77, -0.74, -0.46, -0.3, -0.71, -1.01, -0.5, -0.54, -0.62, 1.51, -0.53, 0.36, 0.23, -0.01, -0.18, 0.62, -1.13, 0.33, -0.03, 0.09, 0.24, -0.36, -2.2, -0.22, 0.42, -0.84, -0.59, -0.84, -0.32, -0.65, 0.57, 0.39, -0.26, 0.3, -1.42, 0.38, -0.04, 1.84, -0.5, 0.7, 0.83, -0.17, 0.23, 0.61, 0.94, -1.14, 0.15, -1.01, -0.65, -2.27, -0.38, -0.06, -1.11, -1.03, -2.66, -0.59, -1.72, -0.88, -0.05, 0.17, -0.9, -0.23, 0.91, 0.77, 0.39, 0.25, 0.22, -0.73, 0.05, -0.41, -0.49, 0.18, -0.11, -0.34, 0.22, -0.26, -1.1, -0.6, -1.02, -0.14, -0.57, -2.07, 0.74, 0.0, 0.43, -0.1, -0.82, -0.69, -0.92, -1.07, -1.37, 0.64, -0.12, -1.74, 0.98, 0.84, -1.33, -0.33, 0.14, -0.76, 0.13, -1.16, -0.59, -0.53, 1.06, 0.09, -1.63, -0.44, -0.49, 1.51, -0.97, 0.84, 0.53, -0.89, -3.75, -1.16, -0.83, -1.12], "report": "Means over 128 cells, each ± its standard error. Learned potentials melted, quenched and relaxed them, and r²SCAN relaxed their middles further.\nThreshold shift from the blank: −0.29 ± 0.08 V. Single cells scatter by 0.87 V, with quartiles of −0.84, −0.31 and +0.26 V.\nThat is a dipole of −0.11 ± 0.03 D for each added cation, counted positive where the hafnia's side is positive.\nFrom the stack with no layer, the shift would be −0.03 ± 0.08 V. The check against measurements didn't settle which zero is better.\nFormal ionic charges on the same atoms, with no electronic screening, would give −0.13 ± 0.29 V from the blank.\nIn 4 of the cells, HSE06 at fixed atoms moves the shift by +0.02 ± 0.02 V. That isn't included.\nNo measured shift was compared for Tb.\nNo measured shift was compared for Tm.\nTb: effective coordination number 5.4, with Tb–O bonds of 2.28 Å. Of its oxygens, 45% also bind Si and 59% Hf. Its depths have a standard deviation of 1.9 Å.\nTm: effective coordination number 5.1, with Tm–O bonds of 2.21 Å. Of its oxygens, 49% also bind Si and 53% Hf. Its depths have a standard deviation of 2.0 Å.\nAgainst the stack with no layer, Si–O–Si bridges change by −3.3 ± 0.2 a cell, and oxygens on just one Si by +6.6 ± 0.4. Against the blank, whose HfO₂ itself opens about two bridges, they change by −1.2 ± 0.2 and +2.5 ± 0.4.\nThickness added to the stack with no layer: +2.56 ± 0.02 Å. The melt was held 2.67 Å taller, by an assumed 36.8 Å³ for each added cation with its oxygen, so this thickness mostly repeats an input.\nGap of the whole slab: 4.96 ± 0.04 eV, against 5.09 in the blank. It is r²SCAN's mean of 3.92 eV, plus the 1.04 eV that HSE06 adds in 4 of the cells.\nIn r²SCAN the highest filled state lies 95% on O, with 24% in the two unmelted outer layers. In r²SCAN the lowest empty state lies 47% on O, 44% on Hf, with 62% in the two unmelted outer layers. A state's shares are as our DFT code divides it among the atoms, and another division would give other shares.\nEnergy to take in a cation from Tb₂O₃ (space group 206, relaxed in r²SCAN in VASP) and Tm₂O₃ (space group 206, relaxed in r²SCAN in VASP): +0.01 ± 0.03 eV. It includes what the fast quench leaves in the glass.\nThe learned potential is poor for open 4f shells, so it melted Y in place of Tb, and only the DFT relaxation tells the two apart. There Tb is trivalent, with its 4f electrons held in the core, so their levels are left out of the gap.\nThe learned potential is poor for open 4f shells, so it melted Lu in place of Tm, and only the DFT relaxation tells the two apart. There Tm is trivalent, with its 4f electrons held in the core, so their levels are left out of the gap.\nr²SCAN's root mean square force on the melted atoms was 0.21 eV/Å before it relaxed them. The largest force left in a cell has a median of 0.10 eV/Å, and is at most 2.25.", "notes_on_the_results": {"known_limit": "Where our DFT code holds a lanthanide's 4f shell in the core, it uses pslibrary's PAW files with an added f projector. That projector was set by agreement with VASP, so a repeat in VASP isn't wholly independent. "}, "run_times": ["melt and quench of 2 cells with the learned potential PET-MAD, 64 runs (164 atoms): 1,967 to 5,433 s each on 4 vCPUs (AMD EPYC, Intel Xeon).", "r²SCAN relaxation in our DFT code, 128 runs (164 atoms): 155 to 978 s each on 16 vCPUs (AMD EPYC, Intel Xeon).", "HSE06 single point in our DFT code, 4 runs (164 atoms): 608 to 1,750 s each on 16 vCPUs (AMD EPYC, Intel Xeon)."]}